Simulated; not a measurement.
{"formula": "CaPd6Au5", "space_group": "Immm", "property": "optical response and colour of a metal", "method": {"name": "r²SCAN", "program": "dft", "known_error": "In our tests on 21 metals, its reflectance near 633 nm missed the measured one by 4 percentage points in the median, but by 19 to 28 in copper, TiN and AuAl₂, and in an earlier test by 38 in VN."}, "notes": ["The spectrum is that of independent particles, without local fields or spin–orbit coupling. The free electrons' damping isn't calculated, but taken as 0.1 eV. The transitions between bands are smeared by 0.1 eV, and their lifetimes, which would smooth peaks and dips, are left out.", "A reflectance is a flat surface's at normal incidence, and the colour is that of its mirror reflection in daylight. They and ε are means over polarisations. The film is free-standing and has that mean ε, and the sunlight is AM1.5G. The sphere is far smaller than the wavelength, and a value for a range is a mean over photon energy.", "r²SCAN puts the filled d bands of Au too high, so any transitions from them begin too low, in a true metal by some tenths of an eV.", "The lowest plasmon is taken as the first energy at which ε₁ rises through zero with an ε₂ under 2, or under 5 if that zero is sharp."], "values": {"unscreened_plasma_energy_of_free_electrons_eV": 4.58, "least_unscreened_plasma_energy_over_polarisations_eV": 4.31, "polarisation_of_plasmon_and_onset": "along b", "lowest_plasmon_eV": null, "interband_onset_eV": null, "reflectance_percent": {"450 nm": 52, "550 nm": 54, "633 nm": 57, "650 nm": 58}, "permittivity_at_633_nm": {"ε1": -4.5, "ε2": 18}, "interband_ε2": {"0.5 eV": 58, "0.75 eV": 37, "1 eV": 27, "1.25 eV": 23, "1.5 eV": 22, "2 eV": 17, "3 eV": 11, "5 eV": 5.3}, "plasmonic_quality_−ε1/ε2_at_633_nm": 0.24, "colour_CIELAB": {"L*": 79, "a*": 1, "b*": 2, "C*": 2}, "sunlight_absorbed_by_an_opaque_piece_percent": 39, "daylight_through_a_10_nm_film_percent": 26, "width_of_hyperbolic_range_eV": 0.0, "absorption_of_a_small_sphere_in_water_um2_per_um3": {"400 to 700 nm": 19, "700 to 1350 nm": 5.8}, "mean_interband_ε2_from_800_to_2500_nm": 31}, "structure": {"cell": {"a": 4.288, "b": 7.359, "c": 12.735}, "sites": [["Ca", "2a", 0, 0, 0], ["Pd", "4h", 0, 0.2362, 0.5], ["Pd", "8l", 0, 0.257, 0.1698], ["Au", "2d", 0.5, 0, 0.5], ["Au", "4i", 0, 0, 0.3296], ["Au", "4j", 0.5, 0, 0.1622]], "relaxed_in": "r²SCAN", "starting_structure": "a calculated one from the Alexandria database"}, "ground_state": {"method": "r²SCAN", "program": "dft", "energy_above_hull_meV_per_atom": 18, "magnetic_order": "none"}, "notes_on_the_results": {"notes": ["The free electrons' plasma energy is 4.58 eV (4.3 along a, 5.1 along b and 4.3 along c). The plasmon is given for light polarised along b, where the crystal conducts best. That polarisation's ε₁ first rises through zero at 7.25 eV, but with an ε₂ of 3.3 that is too damped to count as a plasmon. With such a loss a zero counts only if its width is under a fifth of its energy, and this one's width is 6.28 eV. That polarisation has no plasmon up to 24 eV.", "For light polarised along b, the ε₂ of the transitions between bands is already over 1 at 0.3 eV, the lowest energy that is looked at, so no onset is given.", "At 633 nm, depending on the polarisation, it reflects 58% along a, 54% along b and 60% along c, a contrast of 6 points.", "The absorption of a small sphere of it in water has no strong, clear peak between 0.5 and 5 eV, but rises to 74 μm² per μm³ by 5 eV. The sphere's plasmon needs ε₁ near −3.5 and a small ε₂.", "From 5.27 eV to 5.77 eV, ε₁ is negative for one polarisation and positive for another, and that is the widest of several such stretches. But to count as hyperbolic it has to be larger in size than ε₂ in both, and no such range is 0.05 eV wide. Within that stretch it comes nearest at 5.48 eV, where ε is 0.39 + 5.1i along a, −0.61 + 5.0i along b and 0.31 + 5.3i along c."]}, "run_times": {"this_property": ["r²SCAN single point with independent-particle optics (12 atoms, 300 k-points, 150-point k-mesh for the optics, 203 bands, k·p interpolation between the k-points): 5.8 min on 4 vCPUs (Intel Xeon)."]}}